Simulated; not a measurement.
{"formula": "Sc4CoNi2Cu", "space_group": "R-3m", "property": "relaxed structure and formation energy", "method": {"name": "r²SCAN", "program": "dft", "known_error": "On magnetic metals in our tests, it missed measured formation enthalpies by 0.08 eV per atom and volumes by 2% on average. Its competing phases and elements may have used any of our builds. Put on one zero, their energies agreed within 0.13 meV per atom in nine of ten, but about one magnetic run in fifty ended in another state."}, "notes": ["A learned potential took the relaxation's first steps, and DFT finished it. No distortion of lower symmetry was looked for, except any that an order of spins or orbitals brings, so the crystal may be unstable against one.", "The hull is built from a list of measured and predicted phases of these elements, in the same method. Most of those were relaxed by a learned potential and then loosely by DFT, which in a few left the potential's cell as it was.", "In our tests the cohesive energies of 22 transition metals missed by 0.4 eV per atom on average, and a compound carries its elements' errors in proportion.", "The states at the Fermi level are averaged over about 0.1 eV.", "A label such as Sc1 counts that element's sites, in the structure's order.", "Our list of phases has no other structure of this formula, so none was compared.", "r²SCAN puts the magnetic metals Cr, Fe and Co too low in energy beside many of their compounds, so one that has been made can seem unstable, most of all where that element is among its competing phases. In our tests, the formation energies of CoSb, Co₂P, Zr₂Co, HfCo₂, FeGe, FeSi and Cr₃Si lay about 0.1 to 0.2 eV per atom above measured ones, but those of Pt's alloys with Cr or Fe (CrPt₃, FePt, FePt₃ and Fe₃Pt) lay about as far below.", "r²SCAN can give a metal moments that are too large, or that the real one lacks, and can choose the wrong order."], "values": {"formation_energy_eV_per_atom": -0.373, "energy_above_hull_meV_per_atom": 12, "cohesive_energy_eV_per_atom": 4.63, "band_gap_eV": 0.0, "states_at_fermi_level_per_eV_per_atom": 0.51, "unenhanced_sommerfeld_coefficient_mJ_per_K2_per_mol_of_atoms": 1.19, "density_g_per_cm3": 5.47, "volume_Å3_per_atom": 15.94, "magnetic_order": "antiferromagnetic", "kind_of_order_is_decided_in_this_method": true, "net_moment_μB_per_formula_unit": 0.0, "dimensions_of_bonding": 3, "is_polar": false, "nearest_neighbours_Å": {"Sc–Ni": 2.69, "Sc–Co": 2.7, "Sc–Cu": 2.76}, "neighbours": {"Sc1": "1 Co at 2.70 Å, 4 Ni (3 at 2.74 and 1 at 2.82 Å), 3 Cu at 2.76 Å and 6 Sc (3 at 3.17 and 3 at 3.23 Å)", "Sc2": "4 Ni (1 at 2.69 and 3 at 2.75 Å), 3 Co at 2.73 Å, 1 Cu at 2.79 Å and 6 Sc (3 at 3.13 and 3 at 3.17 Å)", "Co": "8 Sc (2 at 2.70 and 6 at 2.73 Å) and 6 Ni at 3.16 Å", "Ni": "8 Sc at 2.69 to 2.82 Å, 3 Co at 3.16 Å and 3 Cu at 3.18 Å", "Cu": "8 Sc (6 at 2.76 and 2 at 2.79 Å) and 6 Ni at 3.18 Å"}, "lowest_mixture_of_other_formulas": [{"formula": "Sc2CoNi", "space_group": "P4/mmm", "share_of_atoms": 0.5, "formation_energy_eV_per_atom": -0.401, "structure_is_from": "Alexandria"}, {"formula": "Sc3Ni2Cu", "space_group": "P4/mmm", "share_of_atoms": 0.375, "formation_energy_eV_per_atom": -0.402, "structure_is_from": "Alexandria"}, {"formula": "ScCu", "space_group": "Pm-3m", "share_of_atoms": 0.125, "formation_energy_eV_per_atom": -0.27, "structure_is_from": "the Materials Project"}], "energy_above_that_mixture_meV_per_atom": 12}, "structure": {"cell": {"a": 4.48, "c": 22.004}, "sites": [["Sc", "6c", 0, 0, 0.1229], ["Sc", "6c", 0, 0, 0.3733], ["Co", "3a", 0, 0, 0], ["Ni", "6c", 0, 0, 0.2508], ["Cu", "3b", 0, 0, 0.5]], "relaxed_in": "r²SCAN", "before_relaxation": {"source": "a calculated one from the Alexandria database", "space_group": "R-3m", "cell": {"a": 4.494, "c": 22.072}, "sites": [["Sc", "6c", 0, 0, 0.1218], ["Sc", "6c", 0, 0, 0.3725], ["Co", "3a", 0, 0, 0], ["Ni", "6c", 0, 0, 0.2509], ["Cu", "3b", 0, 0, 0.5]]}}, "notes_on_the_results": {"notes": ["The formation energy is relative to hcp Sc (ferromagnetic in r²SCAN, unlike the real metal; the moments lower that metal by about 40 meV per Sc atom), ferromagnetic fcc Co (lower in r²SCAN than its usual form), ferromagnetic fcc Ni and fcc Cu.", "The relaxed crystal is itself among the listed phases, one from Alexandria."]}, "run_times": {"relaxation_and_ground_state": ["The learned potential PET-OMat, first guess at the structure, which DFT may not use (8 atoms): 8 s on 4 vCPUs (AMD EPYC).", "r²SCAN single point, 3 runs (8 atoms): from 9 s (392 k-points, light settings) to 20 s (392 k-points, spin-polarised, light settings) on 4 vCPUs (AMD EPYC), summing to 39 s.", "r²SCAN single point, 5 runs (spin-polarised): from 12 s (16 atoms, 196 k-points, light settings) to 34 s (16 atoms, 432 k-points) on 16 vCPUs (AMD EPYC), summing to 1.7 min.", "r²SCAN relaxation (8 atoms, 338 k-points, spin-polarised, 6 steps): 9 s on 16 vCPUs (AMD EPYC).", "r²SCAN single point with band energies (16 atoms, 432 k-points, bands at 104 k-points, spin-polarised): 50 s on 16 vCPUs (AMD EPYC).", "Together these used 47 vCPU-minutes."]}}